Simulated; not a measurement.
{"formula": "Cu3Cr2O8", "space_group": "P-1", "property": "electric field gradients and quadrupole couplings", "method": {"name": "r²SCAN+U (U = 3 eV on Cu and 1 eV on Cr)", "program": "dft", "known_error": "In our tests on 74 crystals, none a known magnet or with a U, 83 quadrupole couplings lay typically 10% from the measured ones, but small ones can be far off, and in four salts with nearly degenerate d orbitals Fe's Mössbauer splittings were mostly 1.6 to 3 times too large."}, "notes": ["The gradients are for atoms at rest. Vzz is the tensor's principal value of largest size. A coupling is the size of eQVzz/h, for the isotope's tabulated quadrupole moment Q (Stone, IAEA, INDC(NDS)-0833, 2021). A site's number counts its element's sites in the structure's order.", "The gradients are those of the magnetic state, whose order, uneven filling of the orbitals or slight distortion can give a site a gradient or an asymmetry that the structure's symmetry forbids. Where it makes a site's atoms differ, the largest is given. An NQR line leaves out the hyperfine field of that order, which would split it.", "The remaining notes are on the crystal's structure and ground state.", "In our tests on ten oxides and oxychlorides of divalent Cu, the gap in r²SCAN with a U missed measured ones by 0.4 eV on average, and was from 1.0 too narrow to 0.4 too wide.", "r²SCAN+U can choose the wrong magnetic order, or give one to a crystal that really has none."], "caution": "Some of these results are doubtful; see the notes after them.", "structure": {"cell": {"a": 5.109, "b": 5.332, "c": 6.427, "alpha": 71.22, "beta": 89.05, "gamma": 68.64}, "sites": [["Cu", "1a", 0, 0, 0], ["Cu", "2i", 0.2892, 0.2226, 0.3116], ["Cr", "2i", 0.3606, 0.3607, 0.7801], ["O", "2i", 0.1273, 0.6861, 0.6712], ["O", "2i", 0.2371, 0.2059, 0.0199], ["O", "2i", 0.3124, 0.6404, 0.1738], ["O", "2i", 0.3746, 0.1559, 0.6182]], "relaxed_in": "r²SCAN+U (U = 3 eV on Cu and 1 eV on Cr)", "starting_structure": "a calculated one from the Open Quantum Materials Database"}, "values": {"sites": {"Cu1": {"Vzz_1e21_V_per_m2": -6.53, "asymmetry": 0.2, "Vzz_axis": "at 89° to its shortest bond (to O)", "isotope": "63Cu", "quadrupole_coupling_size_MHz": 34.7, "highest_NQR_line_MHz": 17.5}, "Cu2": {"Vzz_1e21_V_per_m2": 16.6, "asymmetry": 0.63, "Vzz_axis": "towards a neighbouring O", "isotope": "63Cu", "quadrupole_coupling_size_MHz": 88.1, "highest_NQR_line_MHz": 46.9}, "Cr": {"Vzz_1e21_V_per_m2": 5.34, "asymmetry": 0.95, "isotope": "53Cr", "quadrupole_coupling_size_MHz": 19.4, "highest_NQR_line_MHz": 11.0}, "O1": {"Vzz_1e21_V_per_m2": -3.44, "asymmetry": 0.72, "isotope": "17O", "quadrupole_coupling_size_MHz": 2.13, "highest_NQR_line_MHz": 0.591}, "O2": {"Vzz_1e21_V_per_m2": -6.78, "asymmetry": 0.34, "isotope": "17O", "quadrupole_coupling_size_MHz": 4.19, "highest_NQR_line_MHz": 1.23}, "O3": {"Vzz_1e21_V_per_m2": 3.25, "asymmetry": 0.81, "isotope": "17O", "quadrupole_coupling_size_MHz": 2.01, "highest_NQR_line_MHz": 0.55}, "O4": {"Vzz_1e21_V_per_m2": -4.65, "asymmetry": 0.97, "isotope": "17O", "quadrupole_coupling_size_MHz": 2.88, "highest_NQR_line_MHz": 0.765}}}, "ground_state": {"method": "r²SCAN+U", "program": "dft", "energy_above_hull_meV_per_atom": 57, "magnetic_order": "ferrimagnetic"}, "notes_on_the_results": {"notes": ["By Löwdin's projections, Cu1's d orbitals hold 9.35 electrons, and dxy + dx²−y² − (dxz + dyz)/2 − dz² is −0.54, with z along the axis of Vzz; Cu2's d orbitals hold 9.28 electrons, and dxy + dx²−y² − (dxz + dyz)/2 − dz² is +0.57, with z along the axis of Vzz. These counts move charge from anions to cations, so they compare only between sites with like neighbours, and to about 0.03 electron. A positive imbalance makes Vzz more positive, but uneven p orbitals, which aren't counted, often outweigh it.", "Where the asymmetry is near 1, Vzz's sign and axis say little.", "The remaining notes are on the crystal's structure and ground state.", "The electrons with a U may settle in several states, and this is the lowest that a search found in this cell."]}, "run_times": {"this_property": ["r²SCAN+U single point with electric field gradients, 2 runs (13 atoms, spin-polarised): 70 s (576 k-points) and 2.6 min (1,287 k-points) on 16 vCPUs (AMD EPYC).", "r²SCAN+U single point (13 atoms, 576 k-points, spin-polarised): 1.8 min on 16 vCPUs (AMD EPYC).", "Together these used 89 vCPU-minutes."]}}